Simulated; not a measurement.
{"formula": "IrPtGe2", "space_group": "Pmc2_1", "property": "orbital make-up of the electronic states", "method": {"name": "r²SCAN, with Löwdin's projections of the states", "program": "our DFT code", "known_error": "In our tests on 61 crystals, our DFT code and VASP agreed within 0.05 eV on a centre and 1 point on a share nine times in ten, but another choice of orbitals often changes a share by 10 to 60% of itself, and typically moves a centre by 0.1 eV, or by 0.3 for an early metal's d and 0.7 for a metal's p."}, "notes": ["Our DFT code projects the states on free atoms' orbitals, made orthogonal by Löwdin's method, and our own script averages over energy, so counts and shares are approximate.", "A shell's centre is the mean energy of the middle 80% of its filled states, over all its element's atoms, and its marks are the means around their 10% and 90% points. Its count includes its share of the bonds, so a formally empty shell has one too.", "Energies are from the Fermi level, and states are counted down to −12 eV, or −17 for Ge 4s and Ge 4p. A shell may have gaps between its marks, so its centre is a mean and needn't be a level. Weight in a distant band can pull a mark far out, and the centre too.", "Densities of states are of both spins, and are converged to about 5%, except beside narrow peaks and in dips. Those at the Fermi level are averaged over about 0.1 eV, so beside a steep edge they take in its tail.", "The rest of the states lies in shells that aren't named, such as most elements' outer s, or in no orbital, as between the atoms. Most metals' empty p shells aren't projected on, so their neighbours' counts and shares take in part of that weight.", "These states are calculated without spin–orbit coupling, which would split Ir 5d and Pt 5d."], "values": {"filled_shells": {"Ir 5d": {"electrons_per_atom": 8.1, "centre_eV": -3.28, "lower_mark_eV": -6.2, "upper_mark_eV": -1.2}, "Pt 5d": {"electrons_per_atom": 8.9, "centre_eV": -4.11, "lower_mark_eV": -6.5, "upper_mark_eV": -2.0}, "Ge 4s": {"electrons_per_atom": 1.4, "centre_eV": -9.46, "lower_mark_eV": -11.7, "upper_mark_eV": -3.5}, "Ge 4p": {"electrons_per_atom": 2.7, "centre_eV": -4.46, "lower_mark_eV": -8.1, "upper_mark_eV": -1.1}}, "states_at_the_fermi_level_per_eV_per_atom": 0.14, "mean_states_per_eV_per_atom_in_ranges_from_the_fermi_level": {"−1.5 to 0 eV": 0.47, "−0.3 to 0 eV": 0.15, "0 to 0.3 eV": 0.14, "0 to 1.5 eV": 0.27}, "shares_at_the_fermi_level_percent": {"Ge 4p": 38, "Ir 5d": 30, "Pt 5d": 17, "Ge 4s": 8, "the rest": 7}, "states_at_the_fermi_level_per_eV_per_atom_of_its_element": {"Ir 5d": 0.17, "Pt 5d": 0.095, "Ge 4s": 0.024, "Ge 4p": 0.11}}, "structure": {"cell": {"a": 3.682, "b": 6.225, "c": 5.566}, "sites": [["Ir", "2a", 0, 0.0463, 0], ["Pt", "2b", 0.5, 0.4464, 0.008], ["Ge", "2a", 0, 0.3267, 0.6867], ["Ge", "2b", 0.5, 0.1555, 0.3098]], "relaxed_in": "r²SCAN", "starting_structure": "a calculated one from the Open Quantum Materials Database"}, "ground_state": {"method": "r²SCAN", "program": "our DFT code", "energy_above_hull_meV_per_atom": 0, "magnetic_order": "none"}, "notes_on_the_results": {"notes": ["Within 1.5 eV of the Fermi level the density of states, per eV and atom and averaged over about 0.1 eV, is highest (0.80) at −1.25 eV. Within 1.5 eV of the Fermi level it is lowest (0.14) at +0.20 eV."]}, "run_times": {"this_property": ["Our DFT code, r²SCAN single point with density of states (8 atoms, 420 k-points, 2,376-point k-mesh for the density of states): 49 s on 16 vCPUs (AMD EPYC)."]}}